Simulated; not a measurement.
{"formula": "BaFeO3", "space_group": "Cmcm", "property": "electric field gradients and quadrupole couplings", "method": {"name": "r²SCAN+U (U = 2.5 eV on Fe)", "program": "dft", "known_error": "In our tests on 74 crystals, none a known magnet or with a U, 83 quadrupole couplings lay typically 10% from the measured ones, but small ones can be far off, and in four salts with nearly degenerate d orbitals Fe's Mössbauer splittings were mostly 1.6 to 3 times too large."}, "notes": ["The gradients are for atoms at rest. Vzz is the tensor's principal value of largest size. A coupling is the size of eQVzz/h, for the isotope's tabulated quadrupole moment Q (Stone, IAEA, INDC(NDS)-0833, 2021). A site's number counts its element's sites in the structure's order.", "The gradients are those of the magnetic state, whose order, uneven filling of the orbitals or slight distortion can give a site a gradient or an asymmetry that the structure's symmetry forbids. Where it makes a site's atoms differ, the largest is given. An NQR line leaves out the hyperfine field of that order, which would split it.", "The remaining notes are on the crystal's structure and ground state.", "In our tests on oxides, the gap in r²SCAN with a U missed measured ones by 0.5 eV on average, and was about as often too wide as too narrow.", "r²SCAN+U can choose the wrong magnetic order, or give one to a crystal that really has none.", "With a U, an order of the d orbitals can distort a crystal far more than it really does."], "caution": "The crystal's structure or ground state is in some doubt; see the notes after the results.", "values": {"sites": {"Ba": {"Vzz_1e21_V_per_m2": 12.2, "asymmetry": 0.35, "isotope": "137Ba", "quadrupole_coupling_size_MHz": 69.6, "highest_NQR_line_MHz": 35.5}, "Fe": {"Vzz_1e21_V_per_m2": 15.8, "asymmetry": 0.1}, "O1": {"Vzz_1e21_V_per_m2": -11.5, "asymmetry": 0.04, "Vzz_axis": "along a", "isotope": "17O", "quadrupole_coupling_size_MHz": 7.11, "highest_NQR_line_MHz": 2.13}, "O2": {"Vzz_1e21_V_per_m2": -9.14, "asymmetry": 0.02, "Vzz_axis": "at 90° to its shortest bond (to Fe)", "isotope": "17O", "quadrupole_coupling_size_MHz": 5.66, "highest_NQR_line_MHz": 1.7}}}, "structure": {"cell": {"a": 5.633, "b": 9.917, "c": 4.827}, "sites": [["Ba", "4c", 0, 0.3321, 0.25], ["Fe", "4a", 0, 0, 0], ["O", "4c", 0, 0.8502, 0.25], ["O", "8g", 0.2197, 0.0736, 0.25]], "relaxed_in": "r²SCAN+U (U = 2.5 eV on Fe)", "starting_structure": "a guess, made by putting other elements into another crystal's structure, and relaxing or resizing it with learned potentials"}, "ground_state": {"method": "r²SCAN+U", "program": "dft", "energy_above_hull_meV_per_atom": 88, "magnetic_order": "antiferromagnetic"}, "notes_on_the_results": {"notes": ["By Löwdin's projections, O1's p orbital along the axis of Vzz holds 1.83 electrons, and the two across it 1.56 each on average; O2's p orbital along the axis of Vzz holds 1.78 electrons, and the two across it 1.57 each on average. These counts move charge from anions to cations, so they compare only between sites with like neighbours, and to about 0.03 electron. In our tests such counts followed large changes of a gradient, but not always those of about 10%.", "The remaining notes are on the crystal's structure and ground state.", "The crystal's relaxation began in space group P6_3/mmc with 10 atoms in the primitive cell, and didn't keep that symmetry.", "The crystal lies 88 meV per atom above another structure of this formula, in space group R3m.", "Against the structure on which the magnetic orders were first compared, the lowest one's relaxation shifts atoms by up to 0.04 Å.", "The electrons with a U may settle in several states, and this is the lowest that a search found in this cell."]}, "run_times": {"this_property": ["r²SCAN+U single point with electric field gradients (20 atoms, 144 k-points, spin-polarised): 30 s on 16 vCPUs (AMD EPYC).", "r²SCAN+U single point (20 atoms, 144 k-points, spin-polarised): 40 s on 16 vCPUs (AMD EPYC).", "Together these used 19 vCPU-minutes."]}}